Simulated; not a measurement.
{"formula": "Hf3NiPt2Zn3", "space_group": "P-62m", "property": "plasma frequency and Fermi velocity", "method": {"name": "r²SCAN", "program": "The DFT code and BoltzTraP2 26.3.1", "known_error": "In our tests on 28 metals, its plasma frequencies missed the measured ones by 13% in the median and were mostly too high, most of all in the magnets Fe and FeSn, at 1.7 and 2.6 times the measured."}, "notes": ["BoltzTraP2 interpolated the bands from 294 irreducible k-points. The sums over the Fermi surface are at 300 K, without spin–orbit coupling. The plasma frequency is Drude's, unscreened. All electrons are taken to have one mean free path λ, which isn't calculated. Correlations that make electrons heavier are left out."], "values": {"plasma_frequency_eV": 3.76, "rms_fermi_velocity_1e5_m_per_s": 4.06, "resistivity_times_mean_free_path_1e-16_ohm_m2": 15.6, "lowest_plasma_frequency_eV": 2.91, "highest_plasma_frequency_eV": 5.05, "resistivity_times_mean_free_path_along_best_axis_1e-16_ohm_m2": 9.66, "resistivity_times_mean_free_path_along_worst_axis_1e-16_ohm_m2": 22.6}, "structure": {"cell": {"a": 7.055, "c": 3.427}, "sites": [["Hf", "3f", 0.3936, 0, 0], ["Ni", "1a", 0, 0, 0], ["Pt", "2d", "1/3", "2/3", 0.5], ["Zn", "3g", 0.7492, 0, 0.5]], "relaxed_in": "r²SCAN", "starting_structure": "a calculated one from the Open Quantum Materials Database"}, "ground_state": {"method": "r²SCAN", "program": "dft", "energy_above_hull_meV_per_atom": 23, "magnetic_order": "none"}, "notes_on_the_results": {"notes": ["The plasma frequency is 2.91 eV in the ab plane and 5.05 along c, with a root mean square of 3.76. On their own k-mesh, these sums have 0.54 states per eV and atom at the Fermi level.", "The resistivity times λ is 22.6 × 10⁻¹⁶ Ω m² in the ab plane and 9.66 along c, with a harmonic mean of 15.6."]}, "run_times": {"this_property": ["r²SCAN single point with band energies (9 atoms, 432 k-points, bands at 64 k-points): 53 s on 4 vCPUs (Intel Xeon).", "r²SCAN single point with band energies, 4 runs (9 atoms, 432 k-points): from 8 s (bands at 140 k-points) to 37 s (bands at 294 k-points) on 16 vCPUs, summing to 90 s.", "BoltzTraP2, band interpolation and Boltzmann transport, 3 runs (9 atoms, 6 bands): from 5 s (64 irreducible k-points) to 5 s (294 irreducible k-points) on 4 vCPUs (Intel Xeon), summing to 15 s.", "Together these used 29 vCPU-minutes."]}}